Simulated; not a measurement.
{"formula": "YAsO4", "space_group": "I4_1/amd", "property": "dielectric response", "method": {"name": "r²SCAN perturbation theory, at 0 K", "program": "dft", "known_error": "In our tests against measurements, in r²SCAN, electronic permittivities of main-group and closed-shell compounds were typically 4% too high (65 crystals), and static ones under 20 were 4% off (85, mostly measured at room temperature)."}, "notes": ["The indices and the reflectance, at normal incidence, hold well below the gap and above the vibrations, and the polarisability is by Clausius and Mossotti's relation. A single permittivity is a mean over directions, and the single index and the reflectance follow from the mean electronic permittivity. The principal indices are listed lowest first, and the birefringence is their spread.", "Tensors have x along a and y in the plane of a and b, and a Born tensor is that of the atom at its site's listed position, with a row for each direction of the field.", "The listed frequencies are harmonic, at Γ and transverse, with each degenerate set given once. Stability away from Γ wasn't calculated.", "The remaining notes are on the crystal's structure and ground state.", "The gap in r²SCAN is typically 20 to 30% too narrow, by our tests."], "values": {"static_permittivity": 9.35, "electronic_permittivity": 3.34, "ionic_permittivity": 6.01, "refractive_index": 1.83, "principal_refractive_indices": [1.788, 1.788, 1.904], "birefringence": 0.116, "reflectance_below_the_gap": 0.086, "electronic_polarisability_Å3_per_formula_unit": 8.22, "static_permittivity_tensor": [[8.9, 0, 0], [0, 8.9, 0], [0, 0, 10.3]], "electronic_permittivity_tensor": [[3.2, 0, 0], [0, 3.2, 0], [0, 0, 3.63]], "born_charges_e": [{"site": "Y", "mean": 4.02, "tensor": [[3.94, 0, 0], [0, 3.94, 0], [0, 0, 4.19]]}, {"site": "As", "mean": 3.62, "tensor": [[3.34, 0, 0], [0, 3.34, 0], [0, 0, 4.19]]}, {"site": "O", "mean": -1.91, "tensor": [[-1.07, 0, 0], [0, -2.57, -0.51], [0, -0.43, -2.09]]}], "infrared_active_frequencies_cm-1": [206, 263, 303, 331, 447, 790, 850], "permittivity_that_each_adds": [2.29, 1.7, 0.01, 0.94, 0.31, 0.56, 0.21], "other_optical_frequencies_cm-1": [92, 124, 164, 176, 200, 227, 252, 256, 337, 397, 427, 483, 498, 823, 872, 873, 887], "highest_polar_longitudinal_frequency_cm-1": 936}, "measured": ["The measured highest Raman-active phonon that isn't an LO mode is 888 cm⁻¹, by Raman scattering, on a powder (quoted by Errandonea et al., arXiv:1201.5249, 2012).", "A measured frequency includes anharmonicity, which a harmonic one leaves out, and a mode that the measurement doesn't see can lie higher.", "Measured: highest zone-centre phonon 888 cm⁻¹ (powder, Raman)."], "structure": {"origin_choice": 2, "cell": {"a": 7.066, "c": 6.298}, "sites": [["Y", "4a", 0, 0.75, 0.125], ["As", "4b", 0, 0.25, 0.375], ["O", "16h", 0, 0.0686, 0.2009]], "relaxed_in": "r²SCAN", "starting_structure": "a calculated one from the Materials Project"}, "ground_state": {"method": "r²SCAN", "program": "dft", "energy_above_hull_meV_per_atom": 0, "magnetic_order": "none"}, "notes_on_the_results": {"notes": ["Of the 6.01 that the ions add to the mean permittivity, 2.29 comes from the vibration at 206 cm⁻¹ (kinetic energy 57% Y, 26% O and 18% As), 1.70 from that at 263 cm⁻¹ (57% Y and 34% O) and 0.94 from that at 331 cm⁻¹ (81% O and 19% As). The polar vibrations' mean frequency, weighted by what each adds and taken over inverse squares, is 259 cm⁻¹.", "The lowest optical vibration's kinetic energy is 100% O, and the highest one's 100% O.", "The structure's symmetry forbids piezoelectricity."]}, "run_times": {"this_property": ["r²SCAN DFPT Γ-point phonons, permittivity and Born charges with their ground state (12 atoms, 4×4×4 k-mesh, 4×4×4 k-mesh for the field's response in a reduced basis): 2.6 min on 16 vCPUs (AMD EPYC)."]}}